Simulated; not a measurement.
{"formula": "Fe4Al13", "space_group": "C2/m", "property": "relaxed structure and ground state", "method": {"name": "rVV10", "program": "VASP 6.6.1", "in_general": "The crystal is relaxed with density functional theory in VASP, a plane-wave PAW code, using rVV10, a nonlocal van der Waals functional, with spin. DFT starts from a learned potential's guess (PET-MAD or PET-OMat) where that lies near the starting structure, and from the starting structure too where the guess goes far. A few collinear magnetic orders are tried wherever a moment survives, and the relaxation keeps the starting symmetry unless such an order lowers it. All this is at 0 K, for perfectly ordered crystals, without zero-point energy, spin–orbit coupling or a Hubbard U. VASP gives the energies, forces and stresses, and our own optimiser moves the atoms and the cell, with the stress corrected for the finite cutoff."}, "structure": {"cell": {"a": 15.463, "b": 8.036, "c": 12.44, "beta": 107.72}, "sites": [["Fe", "4i", 0.0978, 0, 0.515], ["Fe", "4i", 0.0983, 0, 0.8756], ["Fe", "4i", 0.4095, 0, 0.5121], ["Fe", "4i", 0.415, 0, 0.1177], ["Fe", "8j", 0.1804, 0.2946, 0.2223], ["Al", "2a", 0, 0, 0], ["Al", "4h", 0, 0.2497, 0.5], ["Al", "4i", 0.0202, 0, 0.6701], ["Al", "4i", 0.1755, 0, 0.218], ["Al", "4i", 0.1938, 0, 0.7273], ["Al", "4i", 0.2597, 0, 0.5411], ["Al", "4i", 0.263, 0, 0.9636], ["Al", "4i", 0.4144, 0, 0.7124], ["Al", "4i", 0.4264, 0, 0.9199], ["Al", "4i", 0.4338, 0, 0.3265], ["Al", "8j", 0.0081, 0.2332, 0.1697], ["Al", "8j", 0.1324, 0.2124, 0.3907], ["Al", "8j", 0.1371, 0.219, 0.0216], ["Al", "8j", 0.1786, 0.2806, 0.8348], ["Al", "8j", 0.1857, 0.2825, 0.6107]], "relaxed_in": "rVV10", "starting_structure": "a calculated one from the Materials Project", "before_relaxation": {"space_group": "C2/m", "cell": {"a": 15.302, "b": 7.987, "c": 12.301, "beta": 107.75}, "sites": [["Fe", "4i", 0.0967, 0, 0.5145], ["Fe", "4i", 0.0979, 0, 0.8763], ["Fe", "4i", 0.4092, 0, 0.5121], ["Fe", "4i", 0.4154, 0, 0.118], ["Fe", "8j", 0.1806, 0.2944, 0.2231], ["Al", "2a", 0, 0, 0], ["Al", "4h", 0, 0.251, 0.5], ["Al", "4i", 0.0206, 0, 0.6709], ["Al", "4i", 0.1748, 0, 0.2184], ["Al", "4i", 0.1942, 0, 0.7283], ["Al", "4i", 0.2599, 0, 0.544], ["Al", "4i", 0.263, 0, 0.9627], ["Al", "4i", 0.4147, 0, 0.7135], ["Al", "4i", 0.426, 0, 0.9202], ["Al", "4i", 0.434, 0, 0.3266], ["Al", "8j", 0.0072, 0.2342, 0.1689], ["Al", "8j", 0.1318, 0.2133, 0.3906], ["Al", "8j", 0.1376, 0.2186, 0.0223], ["Al", "8j", 0.1778, 0.2797, 0.8352], ["Al", "8j", 0.1853, 0.2827, 0.6111]]}}, "values": {"volume_Å3_per_atom": 14.43, "density_g_per_cm3": 3.89, "formation_energy_eV_per_atom": -0.315, "band_gap_eV": 0.0, "magnetic_order": "none"}, "notes_on_the_results": {"notes": ["Relaxed Fe₄Al₁₃: space group C2/m, 51 atoms in the primitive cell, 14.43 Å³ per atom, 3.89 g/cm³", "Neighbours: Fe1 and Fe3 have 10 Al at 2.43 to 2.77 Å and 1 Fe at 2.91 to 2.93 Å. Fe2 has 10 Al at 2.44 to 2.70 Å. Fe4 has 11 Al at 2.46 to 2.83 Å. Fe5 has 9 Al at 2.37 to 2.61 Å. Al1 has 2 Fe at 2.48 Å and 10 Al (4 at 2.70, 4 at 2.80 and 2 at 3.20 Å) [distorted cuboctahedron]. Al2 has 4 Fe at 2.48 Å and 8 Al at 2.79 to 2.90 Å. Al3 has 3 Fe (1 at 2.46, 1 at 2.47 and 1 at 2.56 Å) and 7 Al (1 at 2.56, 2 at 2.82 and 4 at 2.86 Å). Al4 has 2 Fe at 2.37 Å (176° apart) and 11 Al at 2.92 to 3.20 Å. Al5 has 4 Fe (2 at 2.48, 1 at 2.61 and 1 at 2.69 Å) and 7 Al at 2.56 to 2.81 Å. Al6 and Al7 have 2 Fe at 2.43 to 2.54 Å and 10 Al at 2.68 to 2.97 Å. Al8 has 4 Fe (1 at 2.47, 2 at 2.50 and 1 at 2.83 Å) and 7 Al at 2.53 to 2.68 Å. Al9 has 4 Fe (1 at 2.52, 2 at 2.61 and 1 at 2.63 Å) and 7 Al at 2.53 to 2.75 Å. Al10 has 3 Fe (1 at 2.45, 1 at 2.52 and 1 at 2.63 Å) and 7 Al at 2.54 to 2.90 Å. Al11 has 3 Fe (1 at 2.44, 1 at 2.55 and 1 at 2.59 Å) and 9 Al at 2.67 to 3.10 Å. Al12, Al14 and Al15 have 3 Fe at 2.46 to 2.77 Å and 9 Al at 2.64 to 3.09 Å. Al13 has 3 Fe (1 at 2.46, 1 at 2.47 and 1 at 2.81 Å) and 9 Al at 2.64 to 3.10 Å.", "Formation energy: −0.315 eV per atom, from ferromagnetic bcc Fe (space group Im-3m) and fcc Al (space group Fm-3m).", "Magnetism: no moments. No lower state came from starting with parallel or opposed spins.", "Band gap (rVV10): none, so it is a metal. The density of states at the Fermi level, averaged over about 0.1 eV, is 0.36 per eV per atom."]}, "run_times": {"this_calculation": ["The learned potential PET-OMat, first guess at the structure, which DFT may not use (51 atoms): 12 s on 4 vCPUs (AMD EPYC).", "VASP, rVV10 single point, 13 runs (51 atoms): from 4.0 min (30 k-points, light settings) to 30 min (72 k-points) on 32 vCPUs, summing to 2.9 h.", "The learned potential PET-OMat, finite-difference Hessian to precondition DFT's relaxation (51 atoms): 17 s on 4 vCPUs (Intel Xeon).", "VASP, rVV10 relaxation (51 atoms, 30 k-points, 5 steps): 54 min on 32 vCPUs (Intel Xeon).", "VASP, rVV10 single point with band energies (51 atoms, 72 k-points, bands at 77 k-points): 42 min on 32 vCPUs (AMD EPYC).", "Together these used 145 vCPU-hours."]}}